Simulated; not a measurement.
{"material": "amorphous SiO₂/largely crystalline HfO₂ with an oxide layer of 75% Sr and 25% B", "family": "dipole layers between amorphous silica and largely crystalline hafnia", "design": {"dopant": "B", "codopant": "Sr", "share": 75}, "added_cations_1e14_per_cm2": {"B": 1.81, "Sr": 5.44}, "method": "Learned potentials made this structure. NEP89 quenched the two films, and PET-MAD relaxed them, and then, with every mass set to 25 u, melted the middle of the stack at 5000 K, held it at 3200 K for 4.5 ps, cooled it to 1400 K in 9 ps and then to 100 K, and relaxed it. r²SCAN at 500 eV (PAW, Γ point, dipole correction) then relaxed it for up to 12 steps, towards 0.12 eV/Å. Atoms tagged 0 stayed where the potentials put them, and those tagged 2 moved as one body. The undoped stacks' and crystalline oxides' values were calculated beforehand in the DFT code, with the same PAW files. A threshold shift is the vacuum step of a blank, which is the same stack with a layer of HfO₂, less this stack's.", "check_against_measurements": "This method missed its check: for six elements, differences between mean shifts were 0.32 V off, where 0.25 was allowed and predicting no change gives 0.44. That supports a large change's direction, and not its size. The other quantities are unchecked. No measured shift was compared for B. Measured with Sr alone, in other stacks: the most negative of five caps of unknown dose (Kirsch et al., Applied Physics Letters, 2008), whose shifts were 0.25 to 0.6 V in size (Sivasubramani et al., VLSI Symposium 2007).", "limits": "There is no silicon channel, gate metal or fixed charge, and the layer was put at the interface by hand. The potentials have no explicit long-range electrostatics. PET-MAD's energies favour large dipoles more than r²SCAN's do, so it probably exaggerates differences between layers. The slab's free faces can set its gap. The melt's height is fixed by an assumed volume for each oxide, which the added thickness mostly repeats.", "note": "This is one small glass. Its step scatters from glass to glass by 0.6 to 1.2 V, depending on the layer, so only the mean of many is a prediction. A state's shares are as the DFT code divides it among the atoms, and another division would give other shares.", "zero_of_the_shifts": "The blank only adds HfO₂ to HfO₂, which should shift nothing, yet its vacuum step lies 0.26 ± 0.05 V from that of the stack with no layer, for an unknown cause. So the zero of these shifts is unsure by about that much, and those from the blank were mostly more negative than the measured ones.", "threshold_shift_of_all_cells_V": {"mean": -0.932, "standard_error": 0.089, "cells": 127, "mean_from_the_stack_with_no_layer": -0.661}, "r2SCAN": {"vacuum_step_hafnia_less_silica_eV": 2.149, "slab_gap_eV": 2.124, "highest_filled_state_shares": {"O": 0.93, "Si": 0.0, "Hf": 0.06, "B": 0.0, "Sr": 0.0}, "lowest_empty_state_shares": {"O": 0.68, "Si": 0.28, "Hf": 0.0, "B": 0.0, "Sr": 0.03}, "threshold_shift_V": -3.488, "largest_force_left_eV_per_angstrom": 0.058, "dopants": {"B": {"effective_coordination_number": 2.84, "oxygen_bond_angstrom": 1.363, "share_of_its_oxygens_on_Si": 0.33, "share_of_its_oxygens_on_Hf": 0.33}, "Sr": {"effective_coordination_number": 5.26, "oxygen_bond_angstrom": 2.489, "share_of_its_oxygens_on_Si": 0.65, "share_of_its_oxygens_on_Hf": 0.42}}, "Si_O_Si_bridges": 41, "oxygens_on_one_Si": 14, "O_O_bonds": 0}, "structure_from_the_learned_potentials": {"cell_angstrom": [10.5, 10.5, 29.0], "elements": "O Si O O O O Si O O O Si O O O Si O O Si O Si O Si O O O Si O Si Si O Si Si O O O O Si O O O O O Si O O O O O Si Si Si Si O O O O O O O O Si O O Si Si Si O O Si O Si O Hf O O O Hf Hf Hf O O O Hf Hf O O O Hf Hf O O Hf O O O O Hf O O Hf Hf Hf O O O O O O Hf O Hf O O O O O Hf O Hf Hf O Hf O Hf O O O O O O Hf O Hf O O O O O Hf Hf O O O O O O B Sr B O Sr O O O O Sr Sr Sr O Sr O", "tags": "10101111011001011011101010001011110111000010000100101010010000010110110022222221112212211212111112211222112221112121212121212121221122121211121111111111111111111", "positions_angstrom": [[4.464, 1.602, 15.916], [9.276, 6.598, 8.838], [2.956, 5.54, 11.923], [2.996, 5.014, 5.12], [6.688, 3.132, 10.682], [4.52, 10.017, 12.346], [9.622, 5.489, 11.709], [2.756, 8.141, 11.7], [1.563, 6.036, 6.852], [9.338, 1.131, 14.93], [3.044, 6.925, 12.758], [9.256, 2.443, 7.405], [2.486, 1.594, 8.845], [6.589, 8.508, 12.562], [8.118, 1.306, 7.294], [6.842, 0.562, 11.537], [2.306, 3.286, 13.42], [5.619, 5.34, 8.392], [2.502, 0.286, 11.103], [3.411, 0.648, 9.82], [8.818, 4.406, 12.501], [3.418, 9.474, 7.375], [2.096, 9.952, 13.579], [8.483, 7.932, 8.319], [6.174, 0.227, 14.208], [4.455, 5.193, 5.823], [5.246, 6.572, 5.461], [1.819, 4.564, 6.188], [5.38, 0.265, 15.733], [4.248, 5.209, 7.481], [2.946, 9.711, 12.272], [0.758, 3.296, 10.343], [0.248, 9.959, 16.608], [0.389, 4.828, 10.841], [0.328, 7.123, 8.784], [4.493, 7.112, 13.383], [6.088, 10.062, 12.692], [2.416, 3.427, 10.69], [0.644, 3.569, 8.692], [4.739, 2.2, 7.538], [10.146, 8.079, 6.41], [4.772, 8.794, 6.799], [6.133, 6.998, 13.143], [6.522, 4.073, 7.872], [7.016, 1.912, 6.26], [3.622, 9.763, 8.977], [6.17, 6.789, 7.919], [4.885, 1.286, 10.046], [5.922, 2.996, 6.781], [5.887, 7.631, 6.546], [6.497, 1.535, 10.211], [8.675, 8.676, 6.894], [6.51, 3.056, 16.517], [8.685, 10.321, 6.942], [0.043, 2.1, 11.01], [0.257, 4.085, 6.085], [2.465, 3.141, 6.709], [8.897, 6.284, 10.381], [2.119, 8.528, 7.228], [7.323, 1.287, 8.709], [10.026, 3.853, 7.538], [3.101, 0.407, 6.642], [5.366, 3.873, 5.521], [3.032, 3.882, 12.162], [0.922, 7.451, 7.29], [5.806, 4.418, 11.248], [4.657, 3.668, 12.13], [9.201, 5.213, 7.939], [10.016, 0.928, 16.372], [5.117, 5.15, 9.896], [3.167, 1.871, 7.39], [7.318, 8.254, 6.056], [9.796, 2.46, 22.35], [8.441, 9.464, 23.81], [3.19, 5.96, 23.82], [8.441, 5.96, 23.812], [9.809, 5.959, 22.343], [7.139, 4.208, 23.449], [9.808, 9.461, 22.341], [9.518, 5.995, 20.254], [6.938, 2.452, 19.309], [7.087, 9.679, 19.518], [1.894, 7.71, 23.45], [7.146, 7.711, 23.441], [1.807, 5.962, 20.082], [8.382, 0.724, 21.86], [5.991, 2.462, 23.878], [0.46, 2.726, 18.508], [8.091, 7.797, 19.719], [3.132, 4.203, 21.869], [0.608, 2.168, 16.491], [1.886, 0.712, 23.457], [10.39, 6.608, 12.645], [4.562, 8.994, 20.171], [9.649, 4.323, 18.393], [6.315, 5.742, 12.018], [5.421, 9.27, 18.243], [0.738, 2.46, 23.88], [5.661, 4.208, 22.065], [5.16, 2.235, 17.954], [3.051, 4.139, 19.635], [4.556, 5.961, 22.348], [0.413, 4.208, 22.067], [6.001, 5.966, 23.87], [4.56, 4.327, 18.079], [9.446, 2.481, 20.173], [3.145, 7.712, 21.866], [5.66, 0.714, 22.065], [4.544, 2.462, 22.357], [4.34, 0.443, 18.611], [2.764, 0.99, 19.77], [4.318, 5.9, 20.209], [6.002, 9.459, 23.871], [6.369, 0.351, 17.061], [5.671, 7.712, 22.054], [9.534, 9.515, 20.147], [7.139, 0.713, 23.449], [4.313, 2.534, 20.248], [4.556, 9.462, 22.349], [0.389, 9.358, 18.616], [3.182, 2.463, 23.838], [3.008, 7.689, 19.751], [8.383, 4.201, 21.861], [8.152, 4.261, 19.72], [0.749, 5.964, 23.874], [1.978, 9.431, 19.926], [3.19, 9.463, 23.822], [1.627, 2.773, 20.195], [0.412, 0.715, 22.066], [3.131, 0.724, 21.871], [5.578, 6.011, 18.611], [4.222, 7.498, 18.081], [1.888, 4.208, 23.456], [8.433, 2.462, 23.829], [2.994, 2.421, 18.161], [0.423, 7.711, 22.057], [6.998, 6.004, 20.084], [8.396, 7.713, 21.856], [8.177, 0.891, 19.605], [0.395, 6.011, 18.718], [9.516, 7.651, 18.287], [0.748, 9.458, 23.873], [6.794, 7.636, 18.063], [8.334, 4.43, 15.861], [9.148, 1.11, 17.812], [7.193, 4.876, 17.889], [7.373, 4.082, 16.722], [7.752, 2.913, 14.194], [0.478, 6.875, 13.875], [1.94, 6.853, 13.923], [2.7, 3.313, 15.955], [4.598, 9.388, 16.105], [0.975, 0.777, 18.807], [1.597, 4.497, 17.996], [1.534, 7.7, 18.107], [2.401, 5.815, 9.632], [0.615, 1.39, 13.198], [8.372, 6.85, 16.106], [6.824, 6.633, 14.473], [2.218, 8.62, 15.748], [10.454, 7.218, 15.019]]}, "structure_after_r2SCAN": {"cell_angstrom": [10.5, 10.5, 29.0], "elements": "O Si O O O O Si O O O Si O O O Si O O Si O Si O Si O O O Si O Si Si O Si Si O O O O Si O O O O O Si O O O O O Si Si Si Si O O O O O O O O Si O O Si Si Si O O Si O Si O Hf O O O Hf Hf Hf O O O Hf Hf O O O Hf Hf O O Hf O O O O Hf O O Hf Hf Hf O O O O O O Hf O Hf O O O O O Hf O Hf Hf O Hf O Hf O O O O O O Hf O Hf O O O O O Hf Hf O O O O O O B Sr B O Sr O O O O Sr Sr Sr O Sr O", "tags": "10101111011001011011101010001011110111000010000100101010010000010110110022222221112212211212111112211222112221112121212121212121221122121211121111111111111111111", "positions_angstrom": [[4.768, 1.829, 15.561], [9.276, 6.598, 8.838], [3.157, 5.52, 11.869], [2.996, 5.014, 5.12], [6.778, 3.131, 10.634], [4.708, 9.91, 12.083], [9.696, 5.54, 11.671], [2.881, 8.064, 11.529], [1.563, 6.036, 6.852], [9.602, 1.136, 14.711], [3.182, 6.915, 12.679], [9.256, 2.443, 7.405], [2.486, 1.594, 8.845], [6.771, 8.466, 12.478], [8.118, 1.306, 7.294], [6.97, 0.488, 11.346], [2.393, 3.259, 13.265], [5.619, 5.34, 8.392], [2.58, 0.273, 11.095], [3.451, 0.67, 9.806], [8.848, 4.451, 12.379], [3.418, 9.474, 7.375], [2.367, 9.811, 13.491], [8.483, 7.932, 8.319], [6.382, 0.32, 13.935], [4.455, 5.193, 5.823], [5.246, 6.572, 5.461], [1.819, 4.564, 6.188], [5.625, 0.464, 15.473], [4.248, 5.209, 7.481], [3.134, 9.622, 12.144], [0.838, 3.345, 10.336], [0.692, 10.132, 16.312], [0.473, 4.89, 10.801], [0.328, 7.123, 8.784], [4.599, 7.205, 13.323], [6.258, 10.02, 12.525], [2.51, 3.512, 10.564], [0.644, 3.569, 8.692], [4.739, 2.2, 7.538], [10.146, 8.079, 6.41], [4.772, 8.794, 6.799], [6.243, 7.011, 13.122], [6.522, 4.073, 7.872], [7.016, 1.912, 6.26], [3.622, 9.763, 8.977], [6.17, 6.789, 7.919], [4.911, 1.336, 10.01], [5.922, 2.996, 6.781], [5.887, 7.631, 6.546], [6.534, 1.547, 10.175], [8.675, 8.676, 6.894], [6.851, 3.233, 16.235], [8.685, 10.321, 6.942], [0.171, 2.131, 11.016], [0.257, 4.085, 6.085], [2.465, 3.141, 6.709], [8.915, 6.317, 10.369], [2.119, 8.528, 7.228], [7.323, 1.287, 8.709], [10.026, 3.853, 7.538], [3.101, 0.407, 6.642], [5.366, 3.873, 5.521], [3.155, 3.865, 12.05], [0.922, 7.451, 7.29], [5.909, 4.408, 11.238], [4.761, 3.596, 12.051], [9.201, 5.213, 7.939], [10.359, 1.044, 16.127], [5.183, 5.154, 9.9], [3.167, 1.871, 7.39], [7.318, 8.254, 6.056], [10.184, 2.692, 22.008], [8.829, 9.695, 23.468], [3.578, 6.191, 23.478], [8.829, 6.191, 23.469], [10.197, 6.19, 22.001], [7.527, 4.439, 23.107], [10.197, 9.693, 21.999], [9.863, 6.214, 19.918], [7.309, 2.669, 18.984], [7.436, 9.897, 19.2], [2.282, 7.941, 23.108], [7.534, 7.942, 23.099], [2.16, 6.165, 19.773], [8.77, 0.955, 21.518], [6.379, 2.694, 23.536], [0.817, 2.94, 18.199], [8.443, 8.016, 19.407], [3.521, 4.434, 21.527], [0.897, 2.333, 16.166], [2.274, 0.943, 23.115], [10.483, 6.681, 12.542], [4.925, 9.213, 19.825], [9.995, 4.54, 18.054], [6.369, 5.734, 12.015], [5.768, 9.486, 17.952], [1.126, 2.692, 23.537], [6.05, 4.439, 21.723], [5.516, 2.475, 17.706], [3.4, 4.366, 19.319], [4.944, 6.192, 22.005], [0.801, 4.439, 21.725], [6.389, 6.197, 23.528], [4.896, 4.545, 17.721], [9.818, 2.702, 19.823], [3.533, 7.944, 21.523], [6.048, 0.946, 21.723], [4.932, 2.693, 22.014], [4.692, 0.678, 18.288], [3.11, 1.203, 19.453], [4.681, 6.124, 19.862], [6.39, 9.69, 23.529], [6.684, 0.556, 16.724], [6.059, 7.943, 21.711], [9.883, 9.744, 19.83], [7.527, 0.944, 23.106], [4.698, 2.774, 19.88], [4.944, 9.693, 22.007], [0.741, 9.58, 18.322], [3.57, 2.694, 23.496], [3.364, 7.891, 19.435], [8.771, 4.433, 21.519], [8.512, 4.478, 19.394], [1.137, 6.195, 23.532], [2.347, 9.647, 19.59], [3.578, 9.695, 23.479], [1.987, 3.004, 19.876], [0.8, 0.946, 21.724], [3.519, 0.955, 21.528], [5.922, 6.222, 18.266], [4.553, 7.708, 17.738], [2.276, 4.439, 23.114], [8.821, 2.694, 23.487], [3.312, 2.634, 17.847], [0.811, 7.942, 21.714], [7.349, 6.21, 19.737], [8.784, 7.944, 21.514], [8.534, 1.087, 19.344], [0.744, 6.221, 18.419], [9.86, 7.872, 17.978], [1.136, 9.689, 23.53], [7.132, 7.858, 17.753], [8.695, 4.543, 15.526], [9.478, 1.188, 17.528], [7.551, 5.096, 17.531], [7.728, 4.259, 16.402], [8.003, 2.846, 14.069], [0.616, 7.002, 13.748], [2.06, 6.801, 13.801], [3.029, 3.552, 15.704], [4.864, 9.59, 15.837], [1.323, 1.0, 18.505], [1.944, 4.721, 17.664], [1.875, 7.888, 17.832], [2.436, 5.979, 9.696], [0.904, 1.28, 13.152], [8.632, 6.97, 15.914], [6.854, 6.654, 14.488], [2.633, 8.613, 15.628], [10.634, 7.513, 14.832]]}, "run_times": ["melt and quench of 2 cells with the learned potential PET-MAD, 64 runs (161 atoms): 2,542 to 6,473 s each on 4 vCPUs (AMD EPYC, Intel Xeon).", "r²SCAN relaxation, 127 runs (161 atoms): 115 to 875 s each on 16 vCPUs (AMD EPYC, Intel Xeon).", "HSE06 single point, 4 runs (161 atoms): 391 to 465 s each on 16 vCPUs (AMD EPYC)."]}